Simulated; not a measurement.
{"formula": "Ca2Pt4Ga3Sb", "space_group": "P-4m2", "property": "electric field gradients and quadrupole couplings", "method": {"name": "r²SCAN", "program": "dft", "known_error": "These runs use's own PAW data, which differ from the ground state's."}, "notes": ["The gradients are for atoms at rest. Vzz is the tensor's principal value of largest size. A coupling is the size of eQVzz/h, for the isotope's tabulated quadrupole moment Q (Stone, IAEA, INDC(NDS)-0833, 2021). A site's number counts its element's sites in the structure's order.", "Spin–orbit coupling is left out, which can move the gradients at and beside Pt and Sb. In our tests it moved some heavy elements' by next to nothing, and Bi's in Bi₂Se₃ by over half."], "caution": "Some of these results are doubtful; see the notes after them.", "values": {"sites": {"Ca": {"Vzz_1e21_V_per_m2": 0.93, "asymmetry": 0.66, "isotope": "43Ca", "quadrupole_coupling_size_MHz": 0.914, "highest_NQR_line_MHz": 0.187}, "Pt1": {"Vzz_1e21_V_per_m2": 18.8, "asymmetry": 0.0, "Vzz_axis": "along c"}, "Pt2": {"Vzz_1e21_V_per_m2": 19.1, "asymmetry": 0.0, "Vzz_axis": "along c"}, "Pt3": {"Vzz_1e21_V_per_m2": 16.1, "asymmetry": 0.27, "Vzz_axis": "at right angles to c"}, "Ga1": {"Vzz_1e21_V_per_m2": -4.35, "asymmetry": 0.0, "isotope": "69Ga", "quadrupole_coupling_size_MHz": 18.0, "highest_NQR_line_MHz": 9.0}, "Ga2": {"Vzz_1e21_V_per_m2": -5.12, "asymmetry": 0.07, "isotope": "69Ga", "quadrupole_coupling_size_MHz": 21.2, "highest_NQR_line_MHz": 10.6}, "Sb": {"Vzz_1e21_V_per_m2": -10.8, "asymmetry": 0.0, "isotope": "121Sb", "quadrupole_coupling_size_MHz": 142, "highest_NQR_line_MHz": 42.7}}}, "structure": {"cell": {"a": 4.367, "c": 10.318}, "sites": [["Ca", "2g", 0, 0.5, 0.239], ["Pt", "1a", 0, 0, 0], ["Pt", "1b", 0.5, 0.5, 0], ["Pt", "2g", 0, 0.5, 0.6401], ["Ga", "1c", 0.5, 0.5, 0.5], ["Ga", "2g", 0, 0.5, 0.8779], ["Sb", "1d", 0, 0, 0.5]], "relaxed_in": "r²SCAN", "starting_structure": "a calculated one from the Alexandria database"}, "ground_state": {"method": "r²SCAN", "program": "dft", "energy_above_hull_meV_per_atom": 57, "magnetic_order": "none"}, "notes_on_the_results": {"notes": ["By Löwdin's projections in the DFT code, Pt1's d orbitals hold 9.07 electrons, and dxy + dx²−y² − (dxz + dyz)/2 − dz² is −0.11, with z along the axis of Vzz; Pt2's d orbitals hold 9.07 electrons, and dxy + dx²−y² − (dxz + dyz)/2 − dz² is −0.11, with z along the axis of Vzz; Pt3's d orbitals hold 9.06 electrons, and dxy + dx²−y² − (dxz + dyz)/2 − dz² is +0.03, with z along the axis of Vzz. These counts move charge from anions to cations, so they compare only between sites with like neighbours, and to about 0.03 electron. A positive imbalance makes Vzz more positive, but uneven p orbitals, which aren't counted, often outweigh it.", "The gradient at Pt1, Pt2 and Pt3 is what is left of large parts that cancel.", "At Ca, Ga1, Ga2 and Sb, a coarser mesh of k-points may change the gradient by up to a quarter, or by 0.04 × 10²¹ V/m² where it is small.", "We haven't compared a gradient at Pt1, Pt2 and Pt3 with measurement, so the known error doesn't cover it."]}, "run_times": {"this_property": ["r²SCAN single point with electric field gradients (10 atoms, 2,028 k-points): 4.8 min on 4 vCPUs (Intel Xeon).", "r²SCAN single point with electric field gradients on a coarser k-mesh as a check (10 atoms, 968 k-points): 79 s on 4 vCPUs (Intel Xeon).", "r²SCAN single point (10 atoms, 432 k-points): 41 s on 4 vCPUs (AMD EPYC).", "Together these used 27 vCPU-minutes."]}}